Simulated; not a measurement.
{"formula": "GaAsO4", "space_group": "P3_121", "property": "point defect", "of": {"defect": "Si on Ga's site"}, "method": {"name": "r²SCAN supercell at one k-point, searched from several starting structures in PBEsol, corrected for its size, and set against HSE06's band edges", "program": "VASP 6.6.1, with our DFT code for the band edges and the permittivity, and pydefect 0.10.1 for the correction", "known_error": "Twenty donors' levels were 0.15 eV from measured ones on average, but the seven deeper than 0.1 eV were 0.4 off and the worst 1.4; formation energies were 0.5 eV off for Schottky and Frenkel pairs, nearly all in halides, and a like calculation of neutral oxygen vacancies was 0.8 eV off."}, "notes": ["Charges from +1 to −1 were calculated, in a supercell of 72 atoms whose images lie 10.0 Å apart. There, at one mean-value k-point, away from Γ, VASP relaxed nine defect structures with PBEsol, and then, with r²SCAN, the best at each charge that the defect held. A relaxation stops, often at its first step in the second functional, once it is predicted to gain under 4 meV more in the first or 8 meV in the second, and that gain is counted. One that runs out of steps may have up to 50 meV left. The size correction (after Kumagai and Oba) uses a static permittivity of 5.9 to 6.0 by axis.", "The remaining notes are on the crystal's structure and ground state.", "The gap in r²SCAN is typically 20 to 30% too narrow, by our tests."], "caution": "Some of these results are doubtful; see the notes after them.", "values": {"host_band_gap_eV": 5.41, "stable_charges": null, "transition_levels": [{"charges": "+1/0", "above_valence_band_eV": null, "below_conduction_band_eV": null}, {"charges": "0/-1", "above_valence_band_eV": null, "below_conduction_band_eV": null}], "formation_energy_with_fermi_level_at_valence_band_top_eV": {"+1": -2.77, "0": null, "-1": 6.43}, "formation_energy_with_fermi_level_in_mid_gap_eV": -0.07, "growth_for_these_energies": {"favours_the_defect": "most", "chemical_potentials_from_elements_at_0_K_eV": {"Si": -6.86, "Ga": -3.98}, "in_equilibrium_with": ["solid AsO₂ from the Materials Project", "solid SiO₂ from the Materials Project"]}, "unpaired_electrons": {"+1": 0, "0": 1, "-1": 0}}, "structure": {"cell": {"a": 4.999, "c": 11.439}, "sites": [["Ga", "3a", 0.451, 0, "1/3"], ["As", "3b", 0.4491, 0, "5/6"], ["O", "6c", 0.0801, 0.6825, 0.2836], ["O", "6c", 0.1014, 0.7044, 0.7949]], "relaxed_in": "r²SCAN", "starting_structure": "a measured one from the Crystallography Open Database"}, "ground_state": {"method": "r²SCAN", "program": "our DFT code", "energy_above_hull_meV_per_atom": 0, "magnetic_order": "none"}, "notes_on_the_results": {"notes": ["Aligned by the mean electrostatic potential, HSE06's valence-band top lies 0.84 eV below r²SCAN's, and its conduction-band bottom 0.45 eV above r²SCAN's, whose gap is 4.11 eV with the supercell's settings. Unless it is said below, a deep level stays put while those edges move, so its depth changes by that edge's shift.", "The charges' crossing (+1/−1) lies 4.60 eV above the valence-band top.", "At a charge of +1, it has 4 O at 1.63 Å, where Ga had 4 O at 1.83 Å. At a charge of −1, it has 4 O at 1.58 to 1.65 Å, where Ga had 4 O at 1.83 Å, and one O atom has moved 1.1 Å away from the defect's site. At a charge of 0 the defect has the localised electron. 31% of its orbital is on one As, with 53% in all on three O nearby. The As's 4 bonds to O, of 1.68 to 1.73 Å, lengthen by between 0.05 and 0.23 Å. At one O, the angle between its two bonds closes from 134° to 112°.", "The following capture's numbers are only for information, and aren't settled, since the energy of one of its two charges isn't. At a charge of 0 the defect can capture a hole from the valence-band top, which frees 4.31 eV. The atoms then move, by 5.3 amu^½ Å in mass-weighted distance, and give 2.20 eV to phonons, so the emission peaks at 2.11 eV. Of that relaxation, 0.30 eV is the correction for the cell's size, mostly for the ions' polarisation beyond it. The motion and its forces are only those within the cell. By the forces that set off that motion, the phonons' mean energy is 58 meV, and so the Huang–Rhys factor is 38. That makes the band 0.84 eV wide at half its height in the cold, and 0.94 eV at 300 K. The two states' parabolas cross 0.50 eV up, which is the classical barrier to capture without light. Any error in HSE06's gap passes into these energies.", "At a charge of −1 the extra electrons spread widely from each of the search's usual starting structures that settled in PBEsol, whose conduction band lies too low. So four distorted starting structures were relaxed again at a k-point where that band lies 0.89 eV higher. The lowest structure that kept those electrons localised was relaxed in r²SCAN at the usual k-point, and kept them there too.", "At a charge of 0 the electron is loosely trapped. In our tests such ones came out up to 1.1 eV deeper than in HSE06, so that charge's energy and levels aren't settled.", "These numbers aren't settled, and are only for information. The charges that came out stable are +1, 0 and −1. With the Fermi level at the valence-band top, the formation energy came out at 1.54 eV at a charge of 0. A localised carrier's energy is from an orbital of the distorted cell without it, and moves with its band edge from r²SCAN to HSE06. Counted from the valence-band top, the runs put the level (+1/0) at 4.31 eV and the level (0/−1) at 4.89 eV.", "O₂ is taken as no richer than at 1000 K and 1 bar, and all else is at 0 K. With the Fermi level less than 2.77 eV above the valence-band top its energy is below zero, so it would form until it had pushed the Fermi level back.", "Only the nearest neighbours are listed, so longer bonds may be left out. HSE06 often makes so wide a gap too narrow, by a few tenths of an eV or, in the widest, by over 2 eV, so levels may lie further from one edge or both than is given, and one just inside the true gap may be missed. The edges' error also passes into the formation energies of charged states, and of those with a shallow or localised carrier."]}, "run_times": {"this_property": ["Our DFT code, r²SCAN single point (18 atoms, 50 k-points): 8 s on 4 vCPUs (AMD EPYC 9R45).", "Our DFT code, HSE06 single point (18 atoms, 36 k-points): 29 s on 16 vCPUs (AMD EPYC).", "Our DFT code, r²SCAN single point with band energies (18 atoms, 72 k-points, bands at 4 k-points): 12 s on 4 vCPUs (Intel Xeon 6975P-C).", "Our DFT code, r²SCAN DFPT Γ-point phonons, permittivity and Born charges with their ground state (18 atoms, 50 k-points, further k-points of its own for the field's response): 1.8 min on 4 vCPUs (Intel Xeon 6975P-C).", "pydefect, finite-size charge corrections, 15 runs: 2 s each on 4 vCPUs, summing to 30 s.", "Its runs, timed or not, include those on the perfect crystal, and any on an element, but not those behind its hull of competing phases."]}}